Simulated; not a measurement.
{"formula": "MgCu4Ag", "space_group": "F-43m", "property": "relaxed structure and formation energy", "method": {"name": "r²SCAN", "program": "dft", "known_error": "On alloys and other crystals with few anions or none in our tests, it missed measured formation enthalpies by 0.05 eV per atom and volumes by 1.5% on average. Its competing phases and elements may have used any of our builds. Put on one zero, their energies agreed within 0.13 meV per atom in nine of ten, but about one magnetic run in fifty ended in another state."}, "notes": ["A learned potential took the relaxation's first steps, and DFT finished it. No distortion of lower symmetry was looked for, except any that an order of spins or orbitals brings, so the crystal may be unstable against one.", "The hull is built from a list of measured and predicted phases of these elements, in the same method. Most of those were relaxed by a learned potential and then loosely by DFT, which in a few left the potential's cell as it was.", "In our tests the cohesive energies of 22 transition metals missed by 0.4 eV per atom on average, and a compound carries its elements' errors in proportion.", "The states at the Fermi level are averaged over about 0.1 eV.", "The formation energy is relative to hcp Mg, fcc Cu and fcc Ag.", "Our list of phases has no other structure of this formula, so none was compared."], "values": {"formation_energy_eV_per_atom": -0.056, "energy_above_hull_meV_per_atom": 14, "cohesive_energy_eV_per_atom": 3.42, "band_gap_eV": 0.0, "states_at_fermi_level_per_eV_per_atom": 0.32, "unenhanced_sommerfeld_coefficient_mJ_per_K2_per_mol_of_atoms": 0.75, "density_g_per_cm3": 7.81, "volume_Å3_per_atom": 13.69, "magnetic_order": "none", "dimensions_of_bonding": 3, "is_polar": false, "nearest_neighbours_Å": {"Cu–Cu": 2.44, "Cu–Ag": 2.86, "Mg–Cu": 2.86}, "neighbours": {"Mg": "12 Cu at 2.86 Å and 4 Ag at 2.99 Å", "Cu": "6 Cu at 2.44 Å, 3 Ag at 2.86 Å and 3 Mg at 2.86 Å [icosahedron]", "Ag": "12 Cu at 2.86 Å and 4 Mg at 2.99 Å"}, "lowest_mixture_of_other_formulas": [{"formula": "Cu", "share_of_atoms": 0.667}, {"formula": "MgAg", "space_group": "Pm-3m", "share_of_atoms": 0.333, "formation_energy_eV_per_atom": -0.211, "structure_is_from": "the Materials Project"}], "energy_above_that_mixture_meV_per_atom": 14}, "structure": {"cell": {"a": 6.901}, "sites": [["Mg", "4a", 0, 0, 0], ["Cu", "16e", 0.625, 0.625, 0.625], ["Ag", "4c", 0.25, 0.25, 0.25]], "relaxed_in": "r²SCAN", "before_relaxation": {"source": "a calculated one from the Alexandria database", "space_group": "F-43m", "cell": {"a": 6.993}, "sites": [["Mg", "4a", 0, 0, 0], ["Cu", "16e", 0.6251, 0.6251, 0.6251], ["Ag", "4c", 0.25, 0.25, 0.25]]}}, "notes_on_the_results": {"notes": ["The relaxed crystal is itself among the listed phases, one from Alexandria.", "No lower state came from starting with parallel spins."]}, "run_times": {"relaxation_and_ground_state": ["The learned potential PET-MAD, first guess at the structure, which DFT may not use (6 atoms): 9 s on 4 vCPUs (AMD EPYC).", "r²SCAN single point, 5 runs (6 atoms): from 6 s (7×7×7 k-mesh, light settings) to 9 s (10×10×10 k-mesh) on 4 vCPUs (AMD EPYC), summing to 35 s.", "r²SCAN relaxation (6 atoms, 8×8×8 k-mesh, 4 steps): 9 s on 4 vCPUs (AMD EPYC).", "r²SCAN single point with band energies (6 atoms, 8×8×8 k-mesh, bands at 108 k-points): 14 s on 4 vCPUs (AMD EPYC).", "Together these used 4.5 vCPU-minutes."]}}